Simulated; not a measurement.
{"property": "XPS core-level shifts at a defect", "host": "bulk 2H-MoS₂", "formula": "MoS2", "space_group": "P6_3/mmc", "defect": "C on a site of S next to Re on a site of Mo", "symbol": "C_S–Re_Mo(+1)", "charge": 1, "series": ["Core-level shifts of Re in bulk 2H-MoS₂", "Core-level shifts of the host's atoms around a guest on a site of S next to Re on a site of Mo in bulk 2H-MoS₂"], "method": "Every value is calculated by DFT, and not measured, in the plane-wave PAW program VASP 6.6.1. The cell has 120 sites, on the measured lattice (Physical Review B 65, 0921051, 2002), with one mean-value k-point, a cutoff of 410 eV and the PAW files C, Mo_sv, Re_pv and S_GW. The start is the lowest state of this charge in an earlier search of many sites, shapes and spins, in r²SCAN and HSE06. Its relaxation is in the meta-GGA r²SCAN, as a closed shell. That state's bonds, charges and core levels are used to choose at most three atoms, within 5.5 Å of the defect. On that structure, r²SCAN, the screened hybrid HSE06 and the GGA PBEsol give each one's binding energy as the difference of two total energies (ΔSCF), without and with a whole core hole. Its electron leaves the cell, the valence electrons relax, and the atoms and the other core electrons are held. The hole has no spin, and there is no spin–orbit coupling. Such an energy holds a constant of the PAW file, so only its shift is given, from a reference in the same supercell. Our own code aligns each cell with the perfect one by its far atoms' core levels, and takes out the potential of a charged defect's images, as Kumagai and Oba's point charges (Phys. Rev. B 89, 195205) in the crystal's calculated static permittivity. Bader charges are from critic2, with the smooth valence density summed in the whole density's basins, so they can differ from all-electron ones. The warm-ups start from neutral atoms' density, which in a charged cell draws a harmless warning from VASP's mixer (BRMIX).", "definitions": "A positive shift is to a higher binding energy. It's that between two peaks of one sample, with one Fermi level, in the limit of few defects. A defect that moves the Fermi level also moves all the peaks together, which isn't counted. A charged defect's own potential is counted, with no screening by free carriers or by a nearby defect of the other sign. The initial-state part is from the Kohn–Sham core level in the ground state, and the screening part is the rest, which is negative where the electrons screen the hole better than at the reference. The final state is the one that an SCF with a closed shell reached, and there are no satellites, widths or intensities. Few atoms lie beside a dilute defect, so a shift doesn't show that its peak could be seen. A small v is a vacancy.", "lab_check": "This method missed its lab check, whose mark was a mean miss of 25%. On 36 shifts of a host's atom with one or two known bonds changed, r²SCAN's mean miss was 0.63 eV, or 56% of the measured shifts' mean size (59% in HSE06 and 52% in PBEsol). Of the 34 that were measured at 0.3 eV or more, it gave 33 the right sign and 1 almost no shift, but it gave the smaller shift of Si–H in silicon the wrong sign. All are lines of O, C, Si, Ge or As, so no metal's line was checked, and none was measured at a lone defect in a bulk crystal. They are of the same bond at a surface, at an interface or in a film, where its strain, screening and charge differ. Our shift was too large in 13 of the 14 where our defect was charged (mostly O–H), and too small in 15 of the 22 where it was neutral. On 6 shifts between two forms of a guest, mostly in heavily doped or implanted samples, r²SCAN's mean miss was 2.55 eV (89%), with every sign right. Most of that miss is from two shifts in SiO₂ between forms of opposite charge, which it made about 2.5 times too large.", "known_error": "In our tests in r²SCAN, a cell about twice as large moved 35 shifts at 16 charged defects by a mean 0.02 eV (1.5% of their mean size) and at most 0.08, and 12 shifts at 6 neutral ones by a mean 0.04 eV (6%) and at most 0.15, at a deep defect in silicon. A cutoff of 600 eV with harder PAW files for the light elements moved 20 shifts by a mean 0.01 eV (0.7%). Like atoms' core levels in the perfect cells differ by up to 0.04 eV, and mostly by under 0.01, so a shift of under 0.1 eV means little. Searching 61 defects again, with three times the random moves, found a lower state at 7 of their 183 stable charges (4%).", "notes": ["Re's PAW file holds its 5s shell frozen. It wasn't tested, but in our tests on gas molecules such files made Hf's, Ta's and Pt's 4f shifts 20, 16 and 3% larger than all-electron ΔSCF's in PySCF.", "In our test on one pair of gas molecules, the frozen core of this PAW file for Mo made the Mo 3d shift 7% larger than all-electron ΔSCF's in PySCF."], "lines": [{"line": "C 1s", "atom": "C1", "which": "the defect's own C", "neighbours_in_r²SCAN": "1 Re at 2.01 Å, 2 Mo at 2.01 Å and 1 S at 2.57 Å", "Bader_charge_in_r²SCAN_e": -0.81, "against": "the line of C_S(-2) in the same crystal", "no_value": {"r²SCAN": "With the core hole, holes spilt into the valence band."}}, {"line": "Re 4f", "atom": "Re2", "which": "the defect's own Re", "neighbours_in_r²SCAN": "1 C at 2.01 Å and 5 S at 2.39 to 2.40 Å", "Bader_charge_in_r²SCAN_e": 1.04, "against": "the line of Re_Mo(+1) in the same crystal", "shift_eV": {"r²SCAN": -0.17, "PBEsol": -0.18}, "no_value": {"HSE06": "A run crashed, or passed its limit of time or memory."}, "agreement_between_methods": "The two methods agree on the sign. They span 0.01 eV, or 6% of their mean size.", "parts_in_r²SCAN_eV": {"initial_state": -0.19, "screening": 0.02}, "alignment_and_images_included_in_r²SCAN_eV": -0.08, "reference_sites_in_r²SCAN": [{"neighbours": "6 S at 2.38 Å", "Bader_charge_e": 0.96}]}, {"line": "Mo 3d", "atom": "Mo3", "which": "the Mo whose bonds the defect changes most, or one of several such, which is on or near a site of its own, 2.0 Å from the nearest part of the defect", "neighbours_in_r²SCAN": "1 C at 2.01 Å and 5 S at 2.41 to 2.44 Å", "Bader_charge_in_r²SCAN_e": 1.34, "against": "the line of Mo in the perfect crystal", "shift_eV": {"r²SCAN": 0.3, "HSE06": 0.36, "PBEsol": 0.28}, "agreement_between_methods": "The three methods agree on the sign. They span 0.08 eV, or 26% of their mean size.", "parts_in_r²SCAN_eV": {"initial_state": 0.29, "screening": 0.01}, "alignment_and_images_included_in_r²SCAN_eV": 0.14, "reference_sites_in_r²SCAN": [{"neighbours": "6 S at 2.40 Å", "Bader_charge_e": 1.26}]}], "structure_in_r²SCAN": {"shape": "One C lies 0.66 Å from a 3-fold site of S, with 1 Re at 2.01 Å, 2 Mo at 2.01 Å and 1 S at 2.57 Å. One Re lies on a 6-fold site of Mo, with 1 C at 2.01 Å and 5 S at 2.39 to 2.40 Å. Those two atoms are 2.01 Å apart.", "largest_force_eV_per_Å": 0.02, "triplet_above_the_closed_shell_at_this_structure_and_k_point_eV": 0.36, "nearest_and_most_shifted_atoms": {"columns": "atom, x, y and z (Å from the defect's middle), Bader charge (e), and initial-state shift (eV; C 1s, Mo 3d, Re 4f and S 2p) from its own site in the perfect crystal, or for one of the defect's own atoms from its reference", "rows": ["C1 0.000 0.889 -0.466 -0.81 +2.55", "Re2 0.000 -0.889 0.466 +1.04 -0.19", "Mo3 1.557 1.776 0.455 +1.34 +0.29", "Mo4 -1.556 1.777 0.455 +1.34 +0.29", "S5 1.586 -1.846 1.974 -0.57 +0.59", "S6 -1.586 -1.846 1.974 -0.57 +0.59", "S7 1.548 -1.796 -1.114 -0.56 +0.60", "S8 -1.548 -1.796 -1.114 -0.56 +0.61", "S9 0.000 0.873 2.102 -0.51 +0.69", "Mo10 -3.173 -0.931 0.418 +1.28 +0.40", "Mo11 3.173 -0.932 0.417 +1.28 +0.40", "Mo12 -1.582 -3.663 0.413 +1.28 +0.43", "Mo13 1.583 -3.664 0.413 +1.28 +0.44", "S14 -1.562 3.603 -1.128 -0.62 +0.30", "S15 1.563 3.603 -1.128 -0.62 +0.30", "S16 -3.140 0.895 -1.131 -0.62 +0.34"]}, "references": {"C_S(-2)": "One C lies 0.51 Å from a 3-fold site of S, with 3 Mo at 2.02 to 2.03 Å.", "Re_Mo(+1)": "One Re lies on a 6-fold site of Mo, with 6 S at 2.38 Å."}, "primitive_cell_Å": ["3.1690 0.0000 0.0000", "-1.5845 2.7444 0.0000", "0.0000 0.0000 12.3240"], "supercell_matrix": [[4, 0, 0], [0, -1, -1], [3, 5, 0]], "nearest_image_Å": 12.7}, "run_times": ["r²SCAN relaxation in VASP, with core levels and a triplet's single point, 3 runs (120 atoms): 680 to 984 s each on 16 vCPUs (AMD EPYC, Intel Xeon).", "r²SCAN relaxation of the perfect cell in VASP, with core levels (120 atoms): 295 s on 16 vCPUs (AMD EPYC).", "r²SCAN single point in VASP, and its Bader charges in critic2, 4 runs (120 atoms): 276 to 639 s each on 16 vCPUs (AMD EPYC).", "r²SCAN single points without a core hole and with each, in VASP, from a semilocal warm-up, 5 runs (120 atoms): 483 to 1,007 s each on 16 vCPUs (AMD EPYC, Intel Xeon).", "HSE06 single point without a core hole, in VASP, from a semilocal warm-up, 3 runs (120 atoms): 1,081 to 19,975 s each on 16 vCPUs (AMD EPYC).", "HSE06 single point in VASP, with no result as it passed its time limit: 25,204 s on 16 vCPUs (AMD EPYC).", "HSE06 single point with a core hole, in VASP, from a semilocal warm-up, 4 runs (120 atoms): 1,274 to 17,870 s each on 16 vCPUs (AMD EPYC, Intel Xeon).", "PBEsol single points without a core hole and with each, in VASP, from a semilocal warm-up, 4 runs (120 atoms): 191 to 1,703 s each on 16 vCPUs (AMD EPYC).", "PBEsol single point without a core hole, in VASP, from a semilocal warm-up (120 atoms): 118 s on 16 vCPUs (AMD EPYC)."]}